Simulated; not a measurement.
{"formula": "CeMn2SnO6", "space_group": "R3", "property": "Bader charges", "method": {"name": "r²SCAN+U (U = 1 eV on Ce and 1.7 eV on Mn), with Bader's analysis of the density", "program": "our DFT code", "known_error": "In our tests on over 100 crystals, our DFT code's and VASP's mean charges of an element differed by 0.01 e in the median, and by about 0.3 e at most, in perchlorates, where our DFT code's match a calculation with all the electrons."}, "notes": ["A Bader charge is not an oxidation state: in a salt it's usually smaller, and in an alloy it also counts how the atoms share the space.", "Our own script averages the atoms' charges, and gives any maximum of the density on a bond between two like atoms of a non-metal or metalloid to those atoms.", "The values leave out spin–orbit coupling.", "The remaining notes are on the crystal's structure and ground state.", "In our tests on oxides of divalent Mn or Ni, the gap in r²SCAN with a U was mostly too narrow, by up to 1.8 eV.", "r²SCAN+U can choose the wrong magnetic order, or give one to a crystal that really has none."], "values": {"mean_charges_e": {"Ce": 2.39, "Mn": 1.52, "Sn": 2.55, "O": -1.33}, "mean_basin_volumes_Å3": {"Ce": 15.7, "Mn": 10.5, "Sn": 10.2, "O": 13.6}}, "structure": {"cell": {"a": 5.501, "c": 14.687}, "sites": [["Ce", "3a", 0, 0, 0], ["Mn", "3a", 0, 0, 0.2157], ["Mn", "3a", 0, 0, 0.7224], ["Sn", "3a", 0, 0, 0.5074], ["O", "9b", 0.0103, 0.3643, 0.7742], ["O", "9b", 0.0473, 0.6725, 0.2684]], "relaxed_in": "r²SCAN+U (U = 1 eV on Ce and 1.7 eV on Mn)", "starting_structure": "a calculated one from the Alexandria database"}, "ground_state": {"method": "r²SCAN+U", "program": "our DFT code", "energy_above_hull_meV_per_atom": 78, "magnetic_order": "ferrimagnetic"}, "notes_on_the_results": {"notes": ["The remaining notes are on the crystal's structure and ground state.", "Its opposed Mn moments are equal, as in an antiferromagnet, and it counts as ferrimagnetic only because no symmetry relates their sites."]}, "run_times": {"this_property": ["Our DFT code, r²SCAN+U single point with Bader charges (10 atoms, 7×7×7 k-mesh, spin-polarised): 10 s on 16 vCPUs (AMD EPYC)."]}}